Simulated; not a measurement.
{"formula": "Hf2CBi", "space_group": "P6_3/mmc", "property": "orbital make-up of the electronic states", "method": {"name": "r²SCAN, with Löwdin's projections of the states", "program": "our DFT code", "known_error": "In our tests on 61 crystals, our DFT code and VASP agreed within 0.05 eV on a centre and 1 point on a share nine times in ten, but another choice of orbitals often changes a share by 10 to 60% of itself, and typically moves a centre by 0.1 eV, or by 0.3 for an early metal's d and 0.7 for a metal's p."}, "notes": ["Our DFT code projects the states on free atoms' orbitals, made orthogonal by Löwdin's method, and our own script averages over energy, so counts and shares are approximate.", "A shell's centre is the mean energy of the middle 80% of its filled states, over all its element's atoms, and its marks are the means around their 10% and 90% points. Its count includes its share of the bonds, so a formally empty shell has one too.", "Energies are from the Fermi level, and states are counted down to −17 eV. A shell may have gaps between its marks, so its centre is a mean and needn't be a level. Weight in a distant band can pull a mark far out, and the centre too.", "Densities of states are of both spins, and are converged to about 5%, except beside narrow peaks and in dips. Those at the Fermi level are averaged over about 0.1 eV, so beside a steep edge they take in its tail.", "The rest of the states lies in shells that aren't named, such as most elements' outer s, or in no orbital, as between the atoms. Most metals' empty p shells aren't projected on, so their neighbours' counts and shares take in part of that weight.", "These states are calculated without spin–orbit coupling, which would split Bi 6p and Hf 5d."], "structure": {"cell": {"a": 3.443, "c": 14.135}, "sites": [["Hf", "4f", "1/3", "2/3", 0.5824], ["C", "2a", 0, 0, 0], ["Bi", "2c", "1/3", "2/3", 0.25]], "relaxed_in": "r²SCAN", "starting_structure": "a calculated one, made by putting other elements into a structure from the Materials Project or the Crystallography Open Database and relaxing it with the learned potential PET-OMat"}, "values": {"filled_shells": {"Hf 5d": {"electrons_per_atom": 3.0, "centre_eV": null, "lower_mark_eV": null, "upper_mark_eV": -0.6}, "C 2p": {"electrons_per_atom": 3.3, "centre_eV": -3.98, "lower_mark_eV": -5.7, "upper_mark_eV": -3.0}, "Bi 6s": {"electrons_per_atom": 1.7, "centre_eV": -11.8, "lower_mark_eV": -13.5, "upper_mark_eV": -7.5}, "Bi 6p": {"electrons_per_atom": 3.4, "centre_eV": -3.66, "lower_mark_eV": -6.7, "upper_mark_eV": -0.9}}, "states_at_the_fermi_level_per_eV_per_atom": 0.41, "mean_states_per_eV_per_atom_in_ranges_from_the_fermi_level": {"−1.5 to 0 eV": 0.35, "−0.3 to 0 eV": 0.38, "0 to 0.3 eV": 0.44, "0 to 1.5 eV": 0.46}, "shares_at_the_fermi_level_percent": {"Hf 5d": 60, "Bi 6p": 32, "C 2p": 4, "Bi 6s": 1, "the rest": 4}, "states_at_the_fermi_level_per_eV_per_atom_of_its_element": {"Hf 5d": 0.49, "C 2p": 0.064, "Bi 6s": 0.018, "Bi 6p": 0.52}}, "ground_state": {"method": "r²SCAN", "program": "our DFT code", "energy_above_hull_meV_per_atom": 28, "magnetic_order": "none"}, "notes_on_the_results": {"notes": ["Part of Hf 5d lies far down, among the s bands, which pull its lower mark down to −9.2 eV, and can pull its centre too, which comes out at −3.35 eV, so neither is given as a value.", "Within 1.5 eV of the Fermi level the density of states, per eV and atom and averaged over about 0.1 eV, is highest (0.59) at +1.30 eV. Within 1.5 eV of the Fermi level it is lowest (0.22) at −1.35 eV."]}, "run_times": {"this_property": ["Our DFT code, r²SCAN single point with density of states (8 atoms, 432 k-points, 2,420-point k-mesh for the density of states): 37 s on 4 vCPUs (AMD EPYC)."]}}